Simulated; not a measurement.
{"formula": "MnTa2Te6", "space_group": "C2/m", "property": "one free layer's structure and bands, and the energy to peel it off the crystal", "method": {"name": "r²SCAN+rVV10", "program": "dft", "known_error": "Layers with moments or a Hubbard U are all but untested against measurement, and in our tests of r²SCAN+rVV10 on others its exfoliation energies lay within the wide scatter of measurements for three crystals and 35% under the one measurement for a fourth, and of gapless layers only graphene has been compared, whose work function it put 0.3 eV too low."}, "notes": ["The layer's values leave out spin–orbit coupling.", "The free layer keeps the order of spins that it has within the crystal, and no other was tried.", "r²SCAN can give a metal moments that the real one lacks, so the layer's may be false, and so may the bands that it has with them.", "The crystal's spins or orbitals distort it. The bulk structure given here averages that out, but the layer keeps it, and its strain and contacts are counted from the distorted crystal.", "The shortest contact between the crystal's layers is Te–Te.", "The layer was relaxed with about 14 Å of vacuum between its images, keeping its symmetry, and wasn't tested for distortions or unstable vibrations. Its cell is converged to about 0.3% by its stress, with any steps made between relaxations in fixed cells.", "The space group and the ground state are the bulk crystal's, as are the sizes of the errors in the later notes, though their warnings about the method hold for the layer too.", "The remaining notes are on the crystal's structure and ground state.", "r²SCAN+rVV10 can give a metal moments that are too large, or that the real one lacks, and can choose the wrong order."], "caution": "The crystal's structure or ground state is in some doubt; see the notes after the results.", "values": {"exfoliation_energy_meV_per_Å2": 25.0, "exfoliation_energy_meV_per_atom": 102, "layer_band_gap_eV": 0.0, "layer_states_at_fermi_level_per_eV_per_atom": 0.31, "layer_work_function_eV": 4.93, "layer_magnetic_order": "antiferromagnetic", "layer_thickness_between_outermost_nuclei_Å": 3.98, "layer_strain_when_freed_percent": {"least": -3.1, "greatest": 1.0}, "layer_spacing_in_the_crystal_Å": 6.53, "shortest_contact_between_layers_Å": 3.72}, "structure": {"free_layer": {"layer_group_in_its_standard_setting": "p-1", "cell": {"a": 11.267, "b": 13.378, "gamma": 106.85}, "columns": ["element", "x", "y", "height_Å", "moment_within_its_sphere_μB"], "atoms": [["Mn", 0.1243, 0.1227, -0.002, -3.46], ["Mn", 0.6243, 0.6227, -0.002, 3.46], ["Mn", 0.3757, 0.3773, 0.002, -3.46], ["Mn", 0.8757, 0.8773, 0.002, 3.46], ["Ta", 0.0261, 0.3926, -0.027, -0.25], ["Ta", 0.5261, 0.8926, -0.027, 0.25], ["Ta", 0.2763, 0.6363, -0.018, 0.45], ["Ta", 0.7763, 0.1363, -0.018, -0.45], ["Ta", 0.2237, 0.8637, 0.018, 0.45], ["Ta", 0.7237, 0.3637, 0.018, -0.45], ["Ta", 0.4739, 0.1074, 0.027, -0.25], ["Ta", 0.9739, 0.6074, 0.027, 0.25], ["Te", 0.1022, 0.5417, -1.992, 0.0], ["Te", 0.6022, 0.0417, -1.992, 0.0], ["Te", 0.3505, 0.791, -1.953, -0.01], ["Te", 0.8505, 0.291, -1.953, 0.01], ["Te", 0.2653, 0.0419, -1.62, 0.06], ["Te", 0.7653, 0.5419, -1.62, -0.06], ["Te", 0.4293, 0.5448, -1.609, -0.01], ["Te", 0.9293, 0.0448, -1.609, 0.01], ["Te", 0.0139, 0.791, -1.587, -0.07], ["Te", 0.5139, 0.2909, -1.587, 0.07], ["Te", 0.178, 0.2943, -1.557, 0.12], ["Te", 0.678, 0.7943, -1.557, -0.12], ["Te", 0.322, 0.2057, 1.557, 0.12], ["Te", 0.822, 0.7057, 1.557, -0.12], ["Te", 0.4861, 0.709, 1.587, -0.07], ["Te", 0.9861, 0.2091, 1.587, 0.07], ["Te", 0.0707, 0.9552, 1.609, -0.01], ["Te", 0.5707, 0.4552, 1.609, 0.01], ["Te", 0.2347, 0.4581, 1.62, 0.06], ["Te", 0.7347, 0.9581, 1.62, -0.06], ["Te", 0.1495, 0.709, 1.953, -0.01], ["Te", 0.6495, 0.209, 1.953, 0.01], ["Te", 0.3978, 0.9583, 1.992, 0.0], ["Te", 0.8978, 0.4583, 1.992, 0.0]], "relaxed_in": "r²SCAN+rVV10"}, "bulk_crystal": {"cell": {"a": 14.704, "b": 3.66, "c": 9.34, "beta": 106.9}, "sites": [["Mn", "2a", 0, 0, 0], ["Ta", "4i", 0.3107, 0, 0.6299], ["Te", "4i", 0.0366, 0, 0.3018], ["Te", "4i", 0.3249, 0, 0.3416], ["Te", "4i", 0.3601, 0, 0.9529]], "relaxed_in": "r²SCAN+rVV10", "starting_structure": "a calculated one from the Alexandria database"}}, "ground_state": {"method": "r²SCAN+rVV10", "program": "dft", "energy_above_hull_meV_per_atom": 21, "magnetic_order": "antiferromagnetic", "kind_of_order_is_decided_in_this_method": false}, "notes_on_the_results": {"notes": ["The cell given is the layer's magnetic one, with 2 times the area of its chemical cell.", "The remaining notes are on the crystal's structure and ground state.", "The magnetic order is undecided, since the lowest states are too close to rank with confidence.", "In its magnetic order, a distortion shifts atoms by up to 0.03 Å, which is averaged out in the structure that is given."]}, "run_times": {"this_property": ["r²SCAN+rVV10 single point, 12 runs (36 atoms, spin-polarised): from 82 s (25 k-points, cell with vacuum) to 4.1 min (200 k-points) on 16 vCPUs (AMD EPYC), summing to 37 min.", "r²SCAN+rVV10 relaxation in a fixed cell, 6 runs (36 atoms, 20 k-points, spin-polarised, cell with vacuum): from 94 s (5 steps) to 4.0 min (11 steps) on 16 vCPUs (AMD EPYC), summing to 15 min.", "r²SCAN+rVV10 single point with band energies (36 atoms, 25 k-points, bands at 64 k-points, spin-polarised, cell with vacuum): 6.5 min on 16 vCPUs (AMD EPYC).", "Together these used 15 vCPU-hours."]}}